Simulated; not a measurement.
{"formula": "SrCaTi2O6", "space_group": "Cmcm", "property": "Bader charges", "method": {"name": "r²SCAN, with Bader's analysis of the density", "program": "our DFT code", "known_error": "In our tests on over 100 crystals, our DFT code's and VASP's mean charges of an element differed by 0.01 e in the median, and by about 0.3 e at most, in perchlorates, where our DFT code's match a calculation with all the electrons."}, "notes": ["A Bader charge is not an oxidation state: in a salt it's usually smaller, and in an alloy it also counts how the atoms share the space.", "Our own script averages the atoms' charges, and gives any maximum of the density on a bond between two like atoms of a non-metal or metalloid to those atoms.", "The remaining notes are on the crystal's structure and ground state.", "The gap in r²SCAN is typically 20 to 30% too narrow, by our tests."], "values": {"mean_charges_e": {"Sr": 1.61, "Ca": 1.62, "Ti": 2.34, "O": -1.32}, "mean_basin_volumes_Å3": {"Sr": 14.9, "Ca": 11.8, "Ti": 6.7, "O": 12.6}}, "structure": {"cell": {"a": 7.717, "b": 7.737, "c": 7.742}, "sites": [["Sr", "4c", 0, 0.0093, 0.25], ["Ca", "4c", 0, 0.5115, 0.25], ["Ti", "8d", 0.25, 0.25, 0], ["O", "8e", 0.2229, 0, 0], ["O", "8f", 0, 0.2815, 0.0389], ["O", "8g", 0.2105, 0.7424, 0.25]], "relaxed_in": "r²SCAN", "starting_structure": "a calculated one from the Materials Project"}, "ground_state": {"method": "r²SCAN", "program": "our DFT code", "energy_above_hull_meV_per_atom": 15, "magnetic_order": "none"}, "run_times": {"this_property": ["Our DFT code, r²SCAN single point with Bader charges (20 atoms, 192 k-points): 24 s on 4 vCPUs (AMD EPYC)."]}}